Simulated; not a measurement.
{"formula": "HgCd3Se4", "space_group": "Pmn2_1", "property": "Bader charges", "method": {"name": "r²SCAN+rVV10, with Bader's analysis of the density", "program": "our DFT code", "known_error": "In our tests on over 100 crystals, our DFT code's and VASP's mean charges of an element differed by 0.01 e in the median, and by about 0.3 e at most, in perchlorates, where our DFT code's match a calculation with all the electrons."}, "notes": ["A Bader charge is not an oxidation state: in a salt it's usually smaller, and in an alloy it also counts how the atoms share the space.", "Our own script averages the atoms' charges, and gives any maximum of the density on a bond between two like atoms of a non-metal or metalloid to those atoms.", "The values leave out spin–orbit coupling.", "The remaining notes are on the crystal's structure and ground state.", "Without spin–orbit coupling, a narrow gap in r²SCAN+rVV10 of a compound of Sb, Te, Hg or Tl can be too wide as well as too narrow.", "With spin–orbit coupling a gap in r²SCAN+rVV10 is usually too narrow, so it needn't be nearer the real one than the gap without."], "caution": "The crystal's structure or ground state is in some doubt; see the notes after the results.", "structure": {"cell": {"a": 8.643, "b": 7.488, "c": 7.061}, "sites": [["Hg", "2a", 0, 0.1661, 0], ["Cd", "2a", 0, 0.8335, 0.5008], ["Cd", "4b", 0.25, 0.6665, 0.0006], ["Se", "2a", 0, 0.1665, 0.6222], ["Se", "2a", 0, 0.8311, 0.1261], ["Se", "4b", 0.2485, 0.6658, 0.626]], "relaxed_in": "r²SCAN+rVV10", "starting_structure": "a calculated one from the Alexandria database"}, "values": {"mean_charges_e": {"Hg": 0.45, "Cd": 0.81, "Se": -0.72}, "mean_basin_volumes_Å3": {"Hg": 27.1, "Cd": 22.2, "Se": 33.7}}, "ground_state": {"method": "r²SCAN+rVV10", "program": "our DFT code", "energy_above_hull_meV_per_atom": 11, "magnetic_order": "none"}, "notes_on_the_results": {"notes": ["The remaining notes are on the crystal's structure and ground state.", "The ground state's band edges weren't searched for again with spin–orbit coupling, so its gap with that may be too wide."]}, "run_times": {"this_property": ["Our DFT code, r²SCAN+rVV10 single point with Bader charges (16 atoms, 96 k-points): 30 s on 16 vCPUs (AMD EPYC)."]}}